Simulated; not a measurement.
{"material": "IrO₂ on CdS(0001)", "family": "semiconductors under one contact", "design": {"semiconductor": "CdS", "face": "(0001)", "contact": "IrO2"}, "name": "IrO₂ on CdS(0001)", "semiconductor": "CdS", "semiconductor_face": "(0001)", "contact": "IrO2", "contact_structure": "rutile type", "contact_space_group": "P4_2/mnm", "spin": "none, so any magnetic order is left out", "terminating_element": null, "segregated_element": null, "method": "Periodic cells of alternating semiconductor and contact, each with two interfaces and its own orientation of the contact, which takes the strain. The learned potential PET-MAD chose each cell's endings and arrangement. Our DFT code then relaxed all but the semiconductor's middle in r²SCAN (PAW, 480 eV). A barrier joins r²SCAN's Fermi level to the bulk's HSE06 band edges through the electrostatic potential in that middle, with spin–orbit coupling in the valence edge. It is the named face's, and the interface energy is the mean of that face's and the opposite one's. The interface energy is against the bulk semiconductor and the strained contact, whose strain energy is the learned potential's, at the chemical potentials given, which are in the middle of any range that is left free, and against the pure element for any added atoms. That with no reservoir has each cell at the potentials that favour it least, of those that the two crystals allow. A relaxation has settled once its forces are under 0.12 eV/Å and the next step promises under 0.03 eV, or once they are under 0.35 eV/Å and two steps have gained under 0.03 eV.", "check_against_measurements": {"summary": "The calculated electron barriers were compared with 84 published values, for cleanly laid metals and a few silicides on 16 semiconductors, and their difference between two semiconductors under one contact was 0.42 eV off (root mean square), or 0.38 eV without two partly finished cases. Diamond, SiC, GaN and ZnO were then set aside, as their barriers had been 0.6 to 1.2 eV off in separate checks of changing the contact, and on the other eleven it was 0.30 eV off, against 0.58 eV for predicting none, with barriers that were 0.16 eV too low on average, and nearly 0.4 eV on ZnS, ZnTe and CdTe. The difference between two contacts on one III–V crystal was worse than predicting none, and so was that between two nitrides or other such compounds on Si or Ge. On Ge, counting a later comparison, six of the seven contacts that were calculated under 0.35 eV measure 0.49 to 0.60. The ordered alloys, InAs, GaSb, AlSb, AlP, BP, BAs, BeTe, CdSe, the polar faces of CdS, compound contacts on any of these but Si and Ge, hole barriers, interface energies and the effect of changing the face are unchecked.", "properties": {"electron barrier": {"bar": "missed, with an error in a change of 0.42 eV, against a bar of 0.40 and 1.50 for predicting no change, once two partly finished cases are counted", "least_change_taken_as_resolved": "0.45 eV"}}, "failed": {"a barrier's change between two contacts on one III–V crystal": "an error in a change of 0.22 eV, against a bar of 0.40 and 0.17 for predicting no change", "a barrier's change between two nitrides or other such compounds on Si or Ge": "an error in a change of 0.36 eV, against a bar of 0.40 and 0.26 for predicting no change"}}, "notes": ["on this polar face the barrier is rough, as the potential's slope in the semiconductor's middle is followed in a straight line to the face", "every interface is clean and at 0 K; the search lets the outer 3 to 4 Å of each crystal mix, which for a reactive metal can take up most or all of the contact, as that may be only 11 Å thick", "the search is short and can miss the lowest arrangement, and the barriers have no image lowering or band bending", "the k-mesh is shifted to leave out the zone's centre, so states at a band's very edge aren't sampled; a negative barrier means that the Fermi level lies in the band, and its size is rough", "VASP supplied the band edges' small steps from the k-mesh to the true extrema, and the spin–orbit shift", "the search could add or remove outer atoms, so the element that meets the contact needn't be the one that usually ends this face"], "caution": "Some of these results are doubtful; see the notes after them.", "electron_barrier_eV": 0.89, "hole_barrier_eV": 1.28, "hse06_band_gap_eV": 2.16, "interface_energy_J_per_m2": 0.2, "interface_energy_with_no_reservoir_J_per_m2": 1.56, "values_are": "means over the cells", "cells_without_a_result": 0, "barrier_standard_error_eV": 0.15, "barrier_standard_error_is": "from these cells' scatter", "chemical_potentials_against_the_elements_eV": {"Cd": -0.81, "S": -0.81, "Ir": -1.42, "O": -0.71}, "cells": [{"contact_face": "(101)", "contact_strains_percent": [6.5, 0.5], "area_angstrom2": 105.4, "formula": "Cd57Ir32O80S48", "electron_barrier_eV": 0.73, "hole_barrier_eV": 1.43, "interface_energy_J_per_m2": 0.18, "rough_electron_barrier_at_the_opposite_face_eV": 0.97, "depth_of_the_deepest_atom_whose_bonding_differs_from_the_bulks_angstrom": 4.0, "k_mesh": [4, 4, 1], "largest_force_eV_per_angstrom": 0.062, "relaxation_settled": true, "thickest_mixed_layer_angstrom": 1.7, "contact_atoms": 112, "contact_atoms_over_3.6_angstrom_from_the_semiconductors": 52, "structure_from_the_learned_potential": {"lattice_angstrom": [[-2.085, 10.835, 0.0], [-8.341, -7.223, 0.0], [3.774, 0.614, 36.579]], "species": ["O", "O", "O", "O", "O", "O", "O", "O", "Ir", "Ir", "Ir", "Ir", "Ir", "Ir", "Ir", "Ir", "O", "O", "O", "O", "O", "O", "O", "O", "O", "O", "O", "O", "O", "O", "O", "O", "Cd", "Cd", "Cd", "Cd", "Cd", "Cd", "Cd", "Cd", "S", "S", "S", "S", "S", "S", "S", "Cd", "Cd", "Cd", "Cd", "Cd", "Cd", "Cd", "S", "S", "S", "S", "S", "S", "S", "Cd", "Cd", "Cd", "Cd", "Cd", "Cd", "Cd", "S", "S", "S", "S", "S", "S", "S", "Cd", "Cd", "Cd", "Cd", "Cd", "Cd", "Cd", "S", "S", "S", "S", "S", "S", "S", "Cd", "Cd", "Cd", "Cd", "Cd", "Cd", "Cd", "S", "S", "S", "S", "S", "S", "S", "Cd", "Cd", "Cd", "Cd", "Cd", "Cd", "Cd", "S", "S", "S", "S", "S", "S", "S", "Cd", "Cd", "Cd", "Cd", "Cd", "Cd", "Cd", "S", "S", "S", "S", "S", "O", "Cd", "Cd", "Cd", "Cd", "Cd", "S", "Cd", "Cd", "O", "O", "O", "O", "O", "O", "O", "O", "O", "O", "O", "O", "O", "O", "O", "Ir", "Ir", "Ir", "Ir", "Ir", "Ir", "Ir", "Ir", "O", "O", "O", "O", "O", "O", "O", "O", "O", "O", "O", "O", "O", "O", "O", "O", "Ir", "Ir", "Ir", "Ir", "Ir", "Ir", "Ir", "Ir", "O", "O", "O", "O", "O", "O", "O", "O", "O", "O", "O", "O", "O", "O", "O", "O", "Ir", "Ir", "Ir", "Ir", "Ir", "Ir", "Ir", "Ir", "O", "O", "O", "O", "O", "O", "O", "O"], "cartesian_positions_angstrom": [[-2.045, -0.967, -14.363], [-7.765, 3.551, -14.346], [-7.826, 0.722, -14.341], [-3.161, 1.625, -14.358], [-4.175, 7.045, -14.34], [-3.084, 4.442, -14.35], [-6.727, -1.888, -14.335], [-6.797, -4.703, -14.34], [-1.472, 0.822, -13.673], [-3.285, -2.338, -13.643], [-9.029, 2.172, -13.655], [-8.015, -3.263, -13.663], [-2.486, 6.227, -13.65], [-6.144, -0.104, -13.636], [-4.357, 3.067, -13.639], [-7.186, 5.336, -13.626], [-0.888, 2.585, -12.979], [-10.256, 3.593, -12.96], [-9.204, -1.839, -12.948], [-5.55, 1.669, -12.914], [-4.531, -0.97, -12.906], [-1.868, 7.993, -12.92], [-5.556, 4.505, -12.897], [-4.466, -3.736, -12.876], [-4.72, 8.5, -11.837], [-1.988, 0.581, -11.841], [-8.441, 2.14, -11.814], [-3.772, 2.99, -11.812], [-7.736, 5.084, -11.802], [-6.666, -0.408, -11.803], [-7.512, -3.365, -11.803], [-2.962, 5.941, -11.8], [-7.747, -5.587, -11.312], [-1.883, 3.969, -11.334], [-5.641, -2.396, -11.317], [-4.082, 0.753, -11.32], [-8.758, -0.102, -11.317], [-2.892, 9.493, -11.3], [-5.018, 6.306, -11.29], [-6.585, 3.138, -11.304], [0.0, 0.033, -9.101], [-6.196, -3.54, -8.946], [-4.229, 0.014, -8.9], [-4.245, 7.216, -8.895], [-6.262, 3.594, -8.838], [-2.048, 3.602, -8.832], [-8.47, -0.002, -8.802], [-2.141, -1.182, -8.077], [-8.397, 2.429, -8.072], [-4.16, 2.41, -8.048], [-8.276, -4.739, -8.044], [-6.348, -1.166, -8.042], [-2.218, 6.004, -8.031], [-6.309, 6.034, -8.022], [-8.341, -4.816, -5.5], [-2.085, 6.019, -5.5], [-6.256, -1.204, -5.5], [-8.341, 2.408, -5.5], [-2.085, -1.204, -5.5], [-4.17, 2.408, -5.5], [-6.256, 6.019, -5.5], [-6.256, -3.612, -4.666], [-8.341, 0.0, -4.666], [-4.17, 0.0, -4.666], [-6.256, 3.612, -4.666], [0.0, 0.0, -4.666], [-2.085, 3.612, -4.666], [-4.17, 7.223, -4.666], [-6.256, -3.612, -2.112], [-8.341, 0.0, -2.112], [-4.17, 0.0, -2.112], [-6.256, 3.612, -2.112], [0.0, 0.0, -2.112], [-2.085, 3.612, -2.112], [-4.17, 7.223, -2.112], [-8.341, -4.816, -1.277], [-2.085, 6.019, -1.277], [-6.256, -1.204, -1.277], [-8.341, 2.408, -1.277], [-2.085, -1.204, -1.277], [-4.17, 2.408, -1.277], [-6.256, 6.019, -1.277], [-8.341, -4.816, 1.277], [-2.085, 6.019, 1.277], [-6.256, -1.204, 1.277], [-8.341, 2.408, 1.277], [-2.085, -1.204, 1.277], [-4.17, 2.408, 1.277], [-6.256, 6.019, 1.277], [-6.256, -3.612, 2.112], [-8.341, 0.0, 2.112], [-4.17, 0.0, 2.112], [-6.256, 3.612, 2.112], [0.0, 0.0, 2.112], [-2.085, 3.612, 2.112], [-4.17, 7.223, 2.112], [-6.256, -3.612, 4.666], [-8.341, 0.0, 4.666], [-4.17, 0.0, 4.666], [-6.256, 3.612, 4.666], [0.0, 0.0, 4.666], [-2.085, 3.612, 4.666], [-4.17, 7.223, 4.666], [-8.341, -4.816, 5.5], [-2.085, 6.019, 5.5], [-6.256, -1.204, 5.5], [-8.341, 2.408, 5.5], [-2.085, -1.204, 5.5], [-4.17, 2.408, 5.5], [-6.256, 6.019, 5.5], [-8.358, -4.834, 8.018], [-2.092, -1.255, 8.018], [-2.055, 6.081, 8.041], [-6.182, -1.118, 8.037], [-8.328, 2.33, 8.062], [-6.227, 5.97, 8.082], [-4.28, 2.436, 8.115], [-2.134, 3.639, 8.292], [-6.398, 3.623, 9.009], [-6.246, -3.554, 8.711], [-2.091, 10.771, 8.814], [-8.288, -0.058, 9.03], [-4.174, 7.217, 8.995], [-4.071, 0.012, 9.008], [-6.318, -3.591, 11.182], [0.092, 0.088, 11.266], [-3.857, 0.156, 11.475], [-3.874, 7.105, 11.457], [-8.272, -0.151, 11.515], [-6.831, 3.415, 11.416], [-5.968, -1.291, 12.16], [-6.136, 6.774, 12.309], [-8.715, 2.162, 12.475], [-8.064, -4.957, 12.457], [-1.859, -1.282, 12.493], [-6.115, 3.908, 12.67], [-2.92, 2.183, 12.911], [-1.754, 6.298, 13.196], [-1.298, 3.597, 13.461], [-7.161, 4.832, 13.404], [-6.017, 2.616, 13.51], [-2.267, 8.604, 13.677], [-5.012, -2.765, 13.735], [-1.542, 0.598, 13.753], [-6.15, -0.086, 13.921], [-5.0, 6.721, 14.652], [-4.041, 4.093, 14.661], [-7.58, -4.982, 14.616], [-8.767, 3.105, 14.651], [-7.767, -2.163, 14.684], [-3.921, 1.351, 14.733], [-2.975, -1.336, 14.736], [-8.719, 0.274, 14.769], [-8.838, -3.613, 15.323], [-3.491, 5.786, 15.357], [-4.138, -2.722, 15.381], [-7.075, -0.496, 15.396], [-8.126, 4.871, 15.343], [-9.898, 1.721, 15.416], [-5.183, 2.712, 15.415], [-2.37, 0.39, 15.426], [-1.78, 4.974, 16.085], [-1.727, 2.185, 16.1], [-6.45, 4.094, 16.112], [-2.826, 7.561, 16.147], [-5.393, -4.155, 16.093], [-6.462, 1.292, 16.159], [-0.703, -0.462, 16.139], [-5.391, -1.333, 16.16], [-4.317, 5.852, 17.265], [-3.254, 0.396, 17.217], [-6.911, -5.892, 17.121], [-7.944, -0.511, 17.212], [-4.414, 2.998, 17.197], [-3.353, -2.425, 17.213], [-9.089, 2.094, 17.204], [-8.063, -3.322, 17.154], [-5.601, 4.497, 17.916], [-4.54, -0.939, 17.933], [-1.927, 10.807, 17.901], [-0.913, 5.376, 17.899], [-6.361, -4.086, 17.872], [-7.398, 1.323, 17.925], [-2.698, 2.229, 17.905], [-3.75, 7.647, 17.936], [-6.769, 5.972, 18.632], [-5.71, 0.548, 18.649], [-1.012, 1.457, 18.627], [-2.066, 6.861, 18.652], [-6.867, 3.139, 18.637], [-5.832, -2.287, 18.632], [-3.198, 9.46, 18.653], [-2.185, 4.036, 18.633], [-4.647, 7.709, 19.717], [-3.607, 2.292, 19.692], [-7.27, -4.029, 19.667], [-8.301, 1.378, 19.704], [-4.789, 4.865, 19.71], [-3.725, -0.548, 19.715], [-9.456, 3.986, 19.681], [-8.437, -1.459, 19.692], [-5.946, 6.367, 20.419], [-4.892, 0.947, 20.425], [-0.209, 1.856, 20.41], [-1.247, 7.26, 20.429], [-6.735, -2.22, 20.408], [-7.77, 3.204, 20.415], [-3.079, 4.108, 20.422], [-2.025, -1.311, 20.435], [-5.015, -2.944, 21.102], [-6.056, 2.462, 21.124], [-1.371, 3.369, 21.126], [-2.408, 8.771, 21.145], [-7.266, 5.046, 21.108], [-6.215, -0.378, 21.118], [-1.51, 0.528, 21.133], [-2.558, 5.94, 21.142]]}, "structure_relaxed_in_r2scan": {"lattice_angstrom": [[-2.085, 10.835, 0.0], [-8.341, -7.223, 0.0], [3.748, 0.649, 36.548]], "species": ["O", "O", "O", "O", "O", "O", "O", "O", "Ir", "Ir", "Ir", "Ir", "Ir", "Ir", "Ir", "Ir", "O", "O", "O", "O", "O", "O", "O", "O", "O", "O", "O", "O", "O", "O", "O", "O", "Cd", "Cd", "Cd", "Cd", "Cd", "Cd", "Cd", "Cd", "S", "S", "S", "S", "S", "S", "S", "Cd", "Cd", "Cd", "Cd", "Cd", "Cd", "Cd", "S", "S", "S", "S", "S", "S", "S", "Cd", "Cd", "Cd", "Cd", "Cd", "Cd", "Cd", "S", "S", "S", "S", "S", "S", "S", "Cd", "Cd", "Cd", "Cd", "Cd", "Cd", "Cd", "S", "S", "S", "S", "S", "S", "S", "Cd", "Cd", "Cd", "Cd", "Cd", "Cd", "Cd", "S", "S", "S", "S", "S", "S", "S", "Cd", "Cd", "Cd", "Cd", "Cd", "Cd", "Cd", "S", "S", "S", "S", "S", "S", "S", "Cd", "Cd", "Cd", "Cd", "Cd", "Cd", "Cd", "S", "S", "S", "S", "S", "O", "Cd", "Cd", "Cd", "Cd", "Cd", "S", "Cd", "Cd", "O", "O", "O", "O", "O", "O", "O", "O", "O", "O", "O", "O", "O", "O", "O", "Ir", "Ir", "Ir", "Ir", "Ir", "Ir", "Ir", "Ir", "O", "O", "O", "O", "O", "O", "O", "O", "O", "O", "O", "O", "O", "O", "O", "O", "Ir", "Ir", "Ir", "Ir", "Ir", "Ir", "Ir", "Ir", "O", "O", "O", "O", "O", "O", "O", "O", "O", "O", "O", "O", "O", "O", "O", "O", "Ir", "Ir", "Ir", "Ir", "Ir", "Ir", "Ir", "Ir", "O", "O", "O", "O", "O", "O", "O", "O"], "cartesian_positions_angstrom": [[-2.014, -0.986, -14.363], [-7.74, 3.53, -14.346], [-7.822, 0.691, -14.335], [-3.157, 1.6, -14.36], [-4.175, 7.016, -14.338], [-3.057, 4.422, -14.349], [-6.693, -1.912, -14.331], [-6.799, -4.725, -14.351], [-1.453, 0.819, -13.679], [-3.276, -2.345, -13.65], [-9.021, 2.163, -13.66], [-8.013, -3.272, -13.668], [-2.469, 6.223, -13.657], [-6.123, -0.112, -13.639], [-4.348, 3.06, -13.641], [-7.176, 5.332, -13.636], [-0.902, 2.585, -13.01], [-10.226, 3.597, -12.984], [-9.163, -1.818, -12.982], [-5.566, 1.671, -12.936], [-4.485, -0.947, -12.94], [-1.885, 7.996, -12.946], [-5.524, 4.519, -12.918], [-4.485, -3.731, -12.901], [-4.731, 8.5, -11.813], [-1.943, 0.608, -11.813], [-8.456, 2.132, -11.791], [-3.781, 2.99, -11.788], [-7.719, 5.106, -11.785], [-6.614, -0.412, -11.771], [-7.565, -3.37, -11.761], [-2.91, 5.948, -11.772], [-7.731, -5.608, -11.321], [-1.881, 3.944, -11.342], [-5.663, -2.439, -11.337], [-4.048, 0.726, -11.337], [-8.717, -0.124, -11.344], [-2.892, 9.477, -11.317], [-4.976, 6.288, -11.325], [-6.599, 3.13, -11.327], [-0.011, 0.028, -9.093], [-6.184, -3.53, -8.932], [-4.233, 0.026, -8.9], [-4.245, 7.212, -8.902], [-6.257, 3.593, -8.855], [-2.031, 3.606, -8.829], [-8.473, -0.001, -8.817], [-2.154, -1.184, -8.077], [-8.399, 2.433, -8.081], [-4.15, 2.424, -8.053], [-8.262, -4.75, -8.045], [-6.35, -1.152, -8.045], [-2.214, 6.008, -8.036], [-6.3, 6.027, -8.024], [-8.341, -4.816, -5.5], [-2.085, 6.019, -5.5], [-6.256, -1.204, -5.5], [-8.341, 2.408, -5.5], [-2.085, -1.204, -5.5], [-4.17, 2.408, -5.5], [-6.256, 6.019, -5.5], [-6.256, -3.612, -4.666], [-8.341, 0.0, -4.666], [-4.17, 0.0, -4.666], [-6.256, 3.612, -4.666], [0.0, 0.0, -4.666], [-2.085, 3.612, -4.666], [-4.17, 7.223, -4.666], [-6.256, -3.612, -2.112], [-8.341, 0.0, -2.112], [-4.17, 0.0, -2.112], [-6.256, 3.612, -2.112], [0.0, 0.0, -2.112], [-2.085, 3.612, -2.112], [-4.17, 7.223, -2.112], [-8.341, -4.816, -1.277], [-2.085, 6.019, -1.277], [-6.256, -1.204, -1.277], [-8.341, 2.408, -1.277], [-2.085, -1.204, -1.277], [-4.17, 2.408, -1.277], [-6.256, 6.019, -1.277], [-8.341, -4.816, 1.277], [-2.085, 6.019, 1.277], [-6.256, -1.204, 1.277], [-8.341, 2.408, 1.277], [-2.085, -1.204, 1.277], [-4.17, 2.408, 1.277], [-6.256, 6.019, 1.277], [-6.256, -3.612, 2.112], [-8.341, 0.0, 2.112], [-4.17, 0.0, 2.112], [-6.256, 3.612, 2.112], [0.0, 0.0, 2.112], [-2.085, 3.612, 2.112], [-4.17, 7.223, 2.112], [-6.256, -3.612, 4.666], [-8.341, 0.0, 4.666], [-4.17, 0.0, 4.666], [-6.256, 3.612, 4.666], [0.0, 0.0, 4.666], [-2.085, 3.612, 4.666], [-4.17, 7.223, 4.666], [-8.341, -4.816, 5.5], [-2.085, 6.019, 5.5], [-6.256, -1.204, 5.5], [-8.341, 2.408, 5.5], [-2.085, -1.204, 5.5], [-4.17, 2.408, 5.5], [-6.256, 6.019, 5.5], [-8.34, -4.84, 8.015], [-2.085, -1.26, 8.025], [-2.047, 6.07, 8.042], [-6.166, -1.133, 8.036], [-8.298, 2.34, 8.062], [-6.211, 5.968, 8.084], [-4.275, 2.442, 8.122], [-2.118, 3.623, 8.289], [-6.385, 3.635, 9.07], [-6.226, -3.566, 8.725], [-2.073, 10.762, 8.805], [-8.275, -0.056, 8.999], [-4.154, 7.213, 9.011], [-4.06, 0.02, 9.008], [-6.338, -3.604, 11.196], [0.091, 0.076, 11.259], [-3.872, 0.161, 11.488], [-3.89, 7.036, 11.488], [-8.231, -0.147, 11.496], [-6.828, 3.434, 11.441], [-5.966, -1.3, 12.186], [-6.166, 6.75, 12.332], [-8.715, 2.157, 12.456], [-8.076, -4.976, 12.488], [-1.85, -1.296, 12.518], [-6.123, 3.897, 12.713], [-2.932, 2.148, 12.908], [-1.679, 6.295, 13.172], [-1.351, 3.619, 13.478], [-7.157, 4.846, 13.432], [-6.096, 2.6, 13.551], [-2.26, 8.564, 13.666], [-5.024, -2.765, 13.749], [-1.561, 0.594, 13.748], [-6.15, -0.067, 13.934], [-5.045, 6.724, 14.684], [-4.076, 4.101, 14.74], [-7.608, -4.988, 14.649], [-8.778, 3.109, 14.678], [-7.801, -2.142, 14.711], [-3.951, 1.332, 14.756], [-2.98, -1.341, 14.783], [-8.744, 0.256, 14.807], [-8.846, -3.605, 15.339], [-3.557, 5.793, 15.413], [-4.161, -2.709, 15.408], [-7.074, -0.471, 15.412], [-8.148, 4.864, 15.367], [-9.895, 1.719, 15.428], [-5.198, 2.694, 15.432], [-2.387, 0.392, 15.45], [-1.789, 4.983, 16.11], [-1.765, 2.194, 16.123], [-6.457, 4.097, 16.122], [-2.851, 7.572, 16.142], [-5.422, -4.151, 16.098], [-6.495, 1.323, 16.161], [-0.702, -0.448, 16.144], [-5.39, -1.314, 16.175], [-4.31, 5.867, 17.261], [-3.28, 0.418, 17.241], [-6.939, -5.872, 17.142], [-7.946, -0.494, 17.225], [-4.416, 3.013, 17.219], [-3.361, -2.408, 17.227], [-9.094, 2.131, 17.223], [-8.06, -3.298, 17.161], [-5.609, 4.501, 17.904], [-4.547, -0.924, 17.943], [-1.936, 10.823, 17.9], [-0.912, 5.396, 17.894], [-6.377, -4.073, 17.869], [-7.414, 1.341, 17.93], [-2.718, 2.242, 17.913], [-3.754, 7.674, 17.926], [-6.777, 5.978, 18.602], [-5.72, 0.56, 18.635], [-1.024, 1.468, 18.611], [-2.063, 6.878, 18.624], [-6.881, 3.155, 18.627], [-5.838, -2.282, 18.613], [-3.211, 9.477, 18.637], [-2.19, 4.046, 18.615], [-4.652, 7.721, 19.711], [-3.618, 2.295, 19.703], [-7.283, -4.018, 19.67], [-8.31, 1.388, 19.712], [-4.79, 4.877, 19.697], [-3.735, -0.538, 19.728], [-9.465, 3.995, 19.682], [-8.443, -1.451, 19.692], [-5.958, 6.365, 20.392], [-4.908, 0.944, 20.418], [-0.226, 1.856, 20.397], [-1.262, 7.257, 20.414], [-6.738, -2.22, 20.392], [-7.773, 3.206, 20.402], [-3.083, 4.108, 20.407], [-2.024, -1.31, 20.423], [-5.023, -2.96, 21.053], [-6.07, 2.449, 21.085], [-1.385, 3.359, 21.09], [-2.419, 8.757, 21.102], [-7.263, 5.036, 21.065], [-6.218, -0.389, 21.075], [-1.512, 0.521, 21.093], [-2.559, 5.929, 21.098]]}}, {"contact_face": "(101)", "contact_strains_percent": [6.6, 0.4], "area_angstrom2": 105.4, "formula": "Cd57Ir32O80S50", "electron_barrier_eV": 1.04, "hole_barrier_eV": 1.12, "interface_energy_J_per_m2": 0.22, "rough_electron_barrier_at_the_opposite_face_eV": 0.2, "depth_of_the_deepest_atom_whose_bonding_differs_from_the_bulks_angstrom": 4.0, "k_mesh": [4, 2, 1], "largest_force_eV_per_angstrom": 0.092, "relaxation_settled": true, "thickest_mixed_layer_angstrom": 0.0, "contact_atoms": 112, "contact_atoms_over_3.6_angstrom_from_the_semiconductors": 62, "structure_from_the_learned_potential": {"lattice_angstrom": [[0.0, 7.223, 0.0], [-14.596, -3.612, 0.0], [-3.945, -2.374, 37.206]], "species": ["O", "O", "O", "O", "O", "O", "O", "O", "Ir", "Ir", "Ir", "Ir", "Ir", "Ir", "Ir", "Ir", "O", "O", "O", "O", "O", "O", "O", "O", "O", "O", "O", "O", "O", "O", "O", "O", "S", "Cd", "Cd", "Cd", "Cd", "Cd", "Cd", "Cd", "S", "S", "S", "S", "S", "S", "S", "Cd", "Cd", "Cd", "Cd", "Cd", "Cd", "Cd", "S", "S", "S", "S", "S", "S", "S", "Cd", "Cd", "Cd", "Cd", "Cd", "Cd", "Cd", "S", "S", "S", "S", "S", "S", "S", "Cd", "Cd", "Cd", "Cd", "Cd", "Cd", "Cd", "S", "S", "S", "S", "S", "S", "S", "Cd", "Cd", "Cd", "Cd", "Cd", "Cd", "Cd", "S", "S", "S", "S", "S", "S", "S", "Cd", "Cd", "Cd", "Cd", "Cd", "Cd", "Cd", "S", "S", "S", "S", "S", "S", "S", "Cd", "Cd", "Cd", "Cd", "Cd", "Cd", "Cd", "S", "S", "S", "S", "S", "S", "Cd", "Cd", "Cd", "Cd", "Cd", "Cd", "Cd", "Cd", "S", "O", "O", "O", "O", "O", "O", "O", "O", "O", "O", "O", "O", "O", "O", "O", "O", "Ir", "Ir", "Ir", "Ir", "Ir", "Ir", "Ir", "Ir", "O", "O", "O", "O", "O", "O", "O", "O", "O", "O", "O", "O", "O", "O", "O", "O", "Ir", "Ir", "Ir", "Ir", "Ir", "Ir", "Ir", "Ir", "O", "O", "O", "O", "O", "O", "O", "O", "O", "O", "O", "O", "O", "O", "O", "O", "Ir", "Ir", "Ir", "Ir", "Ir", "Ir", "Ir", "Ir", "O", "O", "O", "O", "O", "O", "O", "O"], "cartesian_positions_angstrom": [[-8.748, -1.509, -14.711], [-1.448, 3.954, -14.61], [-10.959, 0.581, -14.599], [-14.561, -2.183, -14.576], [-7.25, 3.135, -14.605], [-5.089, 1.16, -14.569], [-3.677, 5.89, -14.544], [-12.335, 3.102, -14.541], [-9.054, 0.333, -13.924], [-8.976, 3.916, -13.89], [-12.77, 1.304, -13.868], [-1.737, 2.164, -13.836], [-1.765, 5.802, -13.857], [-12.74, -2.268, -13.829], [-5.523, -0.65, -13.85], [-5.373, 2.99, -13.826], [-14.521, 2.008, -13.26], [-5.767, 4.793, -13.224], [-13.027, -0.45, -13.218], [-7.268, 0.042, -13.202], [-2.034, 0.401, -13.134], [-3.532, 2.782, -13.113], [-10.75, -2.457, -13.056], [-9.252, 2.149, -13.036], [-9.886, -0.256, -12.123], [-1.14, 2.616, -12.045], [-13.231, -2.604, -12.006], [-5.92, 2.673, -11.968], [-2.204, 5.513, -11.95], [-12.463, 1.651, -11.923], [-8.747, 4.758, -11.89], [-5.233, -0.416, -11.867], [-10.095, -1.714, -11.747], [-10.58, 2.314, -11.286], [-3.229, 0.156, -11.299], [-14.321, 2.892, -11.295], [-6.895, 0.946, -11.198], [-2.887, 3.625, -11.195], [-13.752, -0.569, -11.172], [-6.132, 4.747, -11.09], [-8.246, 0.103, -9.117], [-10.48, 3.458, -8.993], [-12.579, -0.101, -8.939], [-0.034, 7.138, -8.89], [-4.106, 0.128, -8.885], [-2.14, 3.624, -8.801], [-6.321, 3.773, -8.786], [-10.414, -1.27, -8.154], [-12.561, 2.302, -8.032], [-8.382, 2.414, -8.027], [-0.054, 2.32, -8.02], [-4.26, 2.499, -8.01], [-2.131, 6.028, -8.01], [-6.24, -1.012, -8.003], [-14.596, -1.204, -5.5], [-10.426, -1.204, -5.5], [-12.511, 2.408, -5.5], [-6.256, -1.204, -5.5], [-8.341, 2.408, -5.5], [-2.085, 6.019, -5.5], [-4.17, 2.408, -5.5], [-12.511, 0.0, -4.666], [-8.341, 0.0, -4.666], [-10.426, 3.612, -4.666], [-4.17, 0.0, -4.666], [-6.256, 3.612, -4.666], [0.0, 0.0, -4.666], [-2.085, 3.612, -4.666], [-12.511, 0.0, -2.112], [-8.341, 0.0, -2.112], [-10.426, 3.612, -2.112], [-4.17, 0.0, -2.112], [-6.256, 3.612, -2.112], [0.0, 0.0, -2.112], [-2.085, 3.612, -2.112], [-14.596, -1.204, -1.277], [-10.426, -1.204, -1.277], [-12.511, 2.408, -1.277], [-6.256, -1.204, -1.277], [-8.341, 2.408, -1.277], [-2.085, 6.019, -1.277], [-4.17, 2.408, -1.277], [-14.596, -1.204, 1.277], [-10.426, -1.204, 1.277], [-12.511, 2.408, 1.277], [-6.256, -1.204, 1.277], [-8.341, 2.408, 1.277], [-2.085, 6.019, 1.277], [-4.17, 2.408, 1.277], [-12.511, 0.0, 2.112], [-8.341, 0.0, 2.112], [-10.426, 3.612, 2.112], [-4.17, 0.0, 2.112], [-6.256, 3.612, 2.112], [0.0, 0.0, 2.112], [-2.085, 3.612, 2.112], [-12.511, 0.0, 4.666], [-8.341, 0.0, 4.666], [-10.426, 3.612, 4.666], [-4.17, 0.0, 4.666], [-6.256, 3.612, 4.666], [0.0, 0.0, 4.666], [-2.085, 3.612, 4.666], [-14.596, -1.204, 5.5], [-10.426, -1.204, 5.5], [-12.511, 2.408, 5.5], [-6.256, -1.204, 5.5], [-8.341, 2.408, 5.5], [-2.085, 6.019, 5.5], [-4.17, 2.408, 5.5], [-10.344, -1.221, 7.995], [-8.291, 2.368, 8.024], [-12.573, 2.391, 8.035], [-0.04, 2.346, 8.062], [-6.227, -1.26, 8.064], [-4.208, 2.463, 8.076], [-2.078, 6.072, 8.087], [-12.488, -0.071, 8.283], [-10.422, 3.502, 8.738], [-2.11, 3.664, 8.885], [-8.253, -0.015, 8.938], [-4.211, 0.041, 8.919], [-14.615, 3.595, 9.09], [-6.303, 3.601, 9.083], [-10.296, 4.217, 11.084], [-8.518, 0.099, 11.402], [-1.87, 3.386, 11.4], [-4.158, 0.337, 11.43], [-14.153, 3.448, 11.544], [-6.481, 3.617, 11.611], [-9.275, 2.369, 12.3], [-4.082, 2.689, 12.544], [-0.878, 5.124, 12.785], [-6.575, 1.188, 12.755], [-1.002, 1.357, 12.908], [-11.964, 3.921, 12.906], [-4.502, 5.819, 13.049], [-8.088, -1.89, 13.023], [-11.937, 0.315, 13.603], [-13.272, 1.085, 13.764], [-12.241, -1.14, 13.96], [-9.869, 3.994, 13.936], [-6.367, -0.623, 14.024], [-1.458, 6.736, 14.052], [-2.704, 2.058, 14.138], [-4.875, 4.028, 14.112], [-8.503, 1.436, 14.119], [-11.257, 0.998, 14.901], [-5.569, 1.722, 14.954], [-12.847, 3.629, 14.946], [-0.28, 2.128, 15.002], [-9.082, -1.022, 14.983], [-1.824, 4.48, 15.014], [-7.545, 3.844, 15.035], [-3.938, -0.676, 15.123], [-5.746, 3.546, 15.726], [-2.124, 6.286, 15.761], [-2.056, 2.717, 15.756], [-9.264, 0.788, 15.696], [-5.699, -0.036, 15.765], [-9.324, 4.438, 15.729], [-13.088, -1.792, 15.763], [-13.068, 1.853, 15.764], [-9.69, 2.633, 16.457], [-11.153, -2.059, 16.473], [-0.234, 6.144, 16.502], [-7.484, 0.631, 16.51], [-3.863, 3.374, 16.528], [-6.003, 5.382, 16.558], [-13.345, 0.044, 16.552], [-2.366, 0.909, 16.563], [-2.898, 5.89, 17.558], [-13.897, -2.214, 17.511], [-6.575, 3.146, 17.511], [-10.203, 0.422, 17.45], [-1.495, 3.364, 17.558], [-12.494, 2.472, 17.53], [-5.141, 0.623, 17.561], [-8.791, -2.145, 17.549], [-6.916, 4.979, 18.3], [-3.27, 0.507, 18.308], [-10.566, 2.267, 18.239], [-14.219, -0.371, 18.298], [-3.277, 4.109, 18.308], [-14.254, 3.23, 18.29], [-6.931, 1.368, 18.302], [-10.566, -1.352, 18.25], [-5.047, 4.878, 19.049], [-1.404, 0.392, 19.047], [-8.706, 2.132, 19.02], [-12.33, -0.544, 19.006], [-3.659, 2.33, 19.065], [-14.589, 1.45, 19.079], [-7.293, -0.42, 19.076], [-10.937, 4.094, 19.014], [-4.119, 0.13, 20.074], [-0.478, 2.867, 20.061], [-7.773, 4.592, 20.062], [-11.421, 1.902, 20.006], [-2.715, 4.796, 20.104], [-13.683, -3.322, 20.061], [-6.392, 2.042, 20.092], [-10.012, -0.679, 20.051], [-8.15, -0.807, 20.836], [-4.515, 1.962, 20.821], [-11.801, 3.734, 20.77], [-0.835, 4.692, 20.851], [-4.495, 5.57, 20.831], [-0.854, 1.093, 20.821], [-8.162, 2.816, 20.829], [-11.759, 0.12, 20.789], [-6.269, -0.866, 21.572], [-2.617, 1.929, 21.512], [-9.924, 3.638, 21.498], [-13.507, 0.891, 21.559], [-4.945, 3.789, 21.538], [-1.226, 6.53, 21.592], [-8.544, 1.019, 21.576], [-12.171, -1.651, 21.536]]}, "structure_relaxed_in_r2scan": {"lattice_angstrom": [[0.0, 7.223, 0.0], [-14.596, -3.612, 0.0], [-3.95, -2.343, 37.178]], "species": ["O", "O", "O", "O", "O", "O", "O", "O", "Ir", "Ir", "Ir", "Ir", "Ir", "Ir", "Ir", "Ir", "O", "O", "O", "O", "O", "O", "O", "O", "O", "O", "O", "O", "O", "O", "O", "O", "S", "Cd", "Cd", "Cd", "Cd", "Cd", "Cd", "Cd", "S", "S", "S", "S", "S", "S", "S", "Cd", "Cd", "Cd", "Cd", "Cd", "Cd", "Cd", "S", "S", "S", "S", "S", "S", "S", "Cd", "Cd", "Cd", "Cd", "Cd", "Cd", "Cd", "S", "S", "S", "S", "S", "S", "S", "Cd", "Cd", "Cd", "Cd", "Cd", "Cd", "Cd", "S", "S", "S", "S", "S", "S", "S", "Cd", "Cd", "Cd", "Cd", "Cd", "Cd", "Cd", "S", "S", "S", "S", "S", "S", "S", "Cd", "Cd", "Cd", "Cd", "Cd", "Cd", "Cd", "S", "S", "S", "S", "S", "S", "S", "Cd", "Cd", "Cd", "Cd", "Cd", "Cd", "Cd", "S", "S", "S", "S", "S", "S", "Cd", "Cd", "Cd", "Cd", "Cd", "Cd", "Cd", "Cd", "S", "O", "O", "O", "O", "O", "O", "O", "O", "O", "O", "O", "O", "O", "O", "O", "O", "Ir", "Ir", "Ir", "Ir", "Ir", "Ir", "Ir", "Ir", "O", "O", "O", "O", "O", "O", "O", "O", "O", "O", "O", "O", "O", "O", "O", "O", "Ir", "Ir", "Ir", "Ir", "Ir", "Ir", "Ir", "Ir", "O", "O", "O", "O", "O", "O", "O", "O", "O", "O", "O", "O", "O", "O", "O", "O", "Ir", "Ir", "Ir", "Ir", "Ir", "Ir", "Ir", "Ir", "O", "O", "O", "O", "O", "O", "O", "O"], "cartesian_positions_angstrom": [[-8.711, -1.516, -14.706], [-1.436, 3.954, -14.6], [-10.968, 0.559, -14.593], [-14.576, -2.191, -14.589], [-7.24, 3.123, -14.613], [-5.078, 1.151, -14.565], [-3.692, 5.88, -14.549], [-12.347, 3.095, -14.548], [-9.054, 0.319, -13.934], [-8.954, 3.911, -13.912], [-12.78, 1.297, -13.869], [-1.734, 2.17, -13.844], [-1.767, 5.809, -13.862], [-12.763, -2.266, -13.848], [-5.524, -0.654, -13.857], [-5.365, 2.991, -13.828], [-14.522, 2.008, -13.256], [-5.766, 4.791, -13.236], [-13.056, -0.455, -13.226], [-7.268, 0.054, -13.213], [-2.054, 0.406, -13.172], [-3.525, 2.787, -13.116], [-10.716, -2.456, -13.079], [-9.249, 2.14, -13.059], [-9.891, -0.265, -12.146], [-1.135, 2.613, -12.041], [-13.209, -2.607, -11.994], [-5.93, 2.685, -11.95], [-2.196, 5.538, -11.929], [-12.473, 1.633, -11.904], [-8.706, 4.762, -11.935], [-5.24, -0.436, -11.849], [-10.072, -1.731, -11.781], [-10.589, 2.309, -11.33], [-3.25, 0.168, -11.338], [-14.309, 2.899, -11.305], [-6.879, 0.943, -11.218], [-2.855, 3.647, -11.207], [-13.727, -0.583, -11.175], [-6.19, 4.737, -11.115], [-8.252, 0.107, -9.123], [-10.47, 3.452, -9.015], [-12.582, -0.106, -8.921], [-0.025, 7.138, -8.891], [-4.104, 0.138, -8.889], [-2.143, 3.629, -8.791], [-6.325, 3.786, -8.782], [-10.414, -1.276, -8.174], [-12.551, 2.304, -8.039], [-8.375, 2.419, -8.031], [-0.064, 2.319, -8.023], [-4.261, 2.507, -8.012], [-2.127, 6.037, -8.015], [-6.234, -1.001, -8.006], [-14.596, -1.204, -5.5], [-10.426, -1.204, -5.5], [-12.511, 2.408, -5.5], [-6.256, -1.204, -5.5], [-8.341, 2.408, -5.5], [-2.085, 6.019, -5.5], [-4.17, 2.408, -5.5], [-12.511, 0.0, -4.666], [-8.341, 0.0, -4.666], [-10.426, 3.612, -4.666], [-4.17, 0.0, -4.666], [-6.256, 3.612, -4.666], [0.0, 0.0, -4.666], [-2.085, 3.612, -4.666], [-12.511, 0.0, -2.112], [-8.341, 0.0, -2.112], [-10.426, 3.612, -2.112], [-4.17, 0.0, -2.112], [-6.256, 3.612, -2.112], [0.0, 0.0, -2.112], [-2.085, 3.612, -2.112], [-14.596, -1.204, -1.277], [-10.426, -1.204, -1.277], [-12.511, 2.408, -1.277], [-6.256, -1.204, -1.277], [-8.341, 2.408, -1.277], [-2.085, 6.019, -1.277], [-4.17, 2.408, -1.277], [-14.596, -1.204, 1.277], [-10.426, -1.204, 1.277], [-12.511, 2.408, 1.277], [-6.256, -1.204, 1.277], [-8.341, 2.408, 1.277], [-2.085, 6.019, 1.277], [-4.17, 2.408, 1.277], [-12.511, 0.0, 2.112], [-8.341, 0.0, 2.112], [-10.426, 3.612, 2.112], [-4.17, 0.0, 2.112], [-6.256, 3.612, 2.112], [0.0, 0.0, 2.112], [-2.085, 3.612, 2.112], [-12.511, 0.0, 4.666], [-8.341, 0.0, 4.666], [-10.426, 3.612, 4.666], [-4.17, 0.0, 4.666], [-6.256, 3.612, 4.666], [0.0, 0.0, 4.666], [-2.085, 3.612, 4.666], [-14.596, -1.204, 5.5], [-10.426, -1.204, 5.5], [-12.511, 2.408, 5.5], [-6.256, -1.204, 5.5], [-8.341, 2.408, 5.5], [-2.085, 6.019, 5.5], [-4.17, 2.408, 5.5], [-10.356, -1.231, 7.99], [-8.299, 2.35, 8.016], [-12.584, 2.382, 8.028], [-0.056, 2.351, 8.059], [-6.233, -1.255, 8.06], [-4.216, 2.46, 8.063], [-2.08, 6.067, 8.079], [-12.497, -0.08, 8.299], [-10.427, 3.491, 8.735], [-2.133, 3.662, 8.906], [-8.264, -0.03, 8.969], [-4.208, 0.041, 8.92], [-14.62, 3.596, 9.085], [-6.319, 3.602, 9.084], [-10.311, 4.184, 11.077], [-8.569, 0.055, 11.431], [-1.887, 3.409, 11.412], [-4.146, 0.334, 11.425], [-14.14, 3.473, 11.542], [-6.479, 3.586, 11.608], [-9.29, 2.358, 12.319], [-4.09, 2.673, 12.558], [-0.862, 5.161, 12.76], [-6.584, 1.151, 12.704], [-1.003, 1.359, 12.923], [-11.96, 3.94, 12.922], [-4.47, 5.807, 13.053], [-8.029, -1.928, 13.067], [-11.974, 0.332, 13.637], [-13.326, 1.068, 13.822], [-12.233, -1.136, 13.987], [-9.892, 3.967, 13.965], [-6.344, -0.62, 14.006], [-1.49, 6.731, 14.048], [-2.708, 2.055, 14.152], [-4.903, 4.014, 14.104], [-8.479, 1.415, 14.126], [-11.286, 1.011, 14.912], [-5.533, 1.72, 14.994], [-12.832, 3.627, 14.988], [-0.286, 2.092, 15.023], [-9.046, -1.024, 15.047], [-1.778, 4.467, 15.059], [-7.552, 3.803, 15.039], [-3.946, -0.716, 15.147], [-5.755, 3.533, 15.735], [-2.134, 6.276, 15.778], [-2.064, 2.72, 15.771], [-9.229, 0.795, 15.72], [-5.69, -0.04, 15.775], [-9.325, 4.429, 15.739], [-13.096, -1.792, 15.776], [-13.086, 1.857, 15.797], [-9.676, 2.634, 16.478], [-11.136, -2.044, 16.478], [-0.232, 6.152, 16.517], [-7.45, 0.628, 16.534], [-3.848, 3.401, 16.536], [-6.022, 5.377, 16.552], [-13.357, 0.04, 16.556], [-2.38, 0.904, 16.572], [-2.902, 5.897, 17.573], [-13.908, -2.204, 17.524], [-6.567, 3.149, 17.516], [-10.189, 0.414, 17.467], [-1.518, 3.376, 17.58], [-12.508, 2.495, 17.551], [-5.148, 0.635, 17.586], [-8.801, -2.131, 17.562], [-6.924, 4.989, 18.291], [-3.278, 0.515, 18.31], [-10.563, 2.265, 18.234], [-14.228, -0.358, 18.3], [-3.283, 4.121, 18.314], [-14.262, 3.247, 18.297], [-6.918, 1.378, 18.305], [-10.558, -1.341, 18.248], [-5.044, 4.881, 19.029], [-1.399, 0.397, 19.033], [-8.688, 2.128, 19.008], [-12.316, -0.542, 18.985], [-3.656, 2.341, 19.054], [-14.592, 1.467, 19.076], [-7.291, -0.408, 19.067], [-10.935, 4.103, 18.996], [-4.121, 0.132, 20.071], [-0.472, 2.874, 20.061], [-7.765, 4.596, 20.059], [-11.411, 1.904, 19.998], [-2.732, 4.81, 20.106], [-13.692, -3.302, 20.067], [-6.394, 2.062, 20.092], [-10.012, -0.667, 20.05], [-8.142, -0.805, 20.824], [-4.51, 1.966, 20.809], [-11.789, 3.742, 20.746], [-0.84, 4.706, 20.842], [-4.499, 5.571, 20.812], [-0.855, 1.1, 20.81], [-8.157, 2.818, 20.813], [-11.748, 0.121, 20.767], [-6.253, -0.866, 21.536], [-2.601, 1.917, 21.481], [-9.897, 3.638, 21.45], [-13.497, 0.884, 21.526], [-4.925, 3.793, 21.514], [-1.237, 6.549, 21.566], [-8.526, 1.027, 21.554], [-12.15, -1.639, 21.506]]}}], "notes_on_the_results": {"notes": ["in 1 of its 2 cells the two crystals have mixed, so the interface isn't abrupt: the barrier there is that of the mixed layer found, and not of the contact's own crystal and face, and the interface energy includes the heat of that reaction, as far as this thin cell and short search let it go", "the search could add or remove atoms at the chemical potentials given, as if from a reservoir, and the interface energy includes what that gained; had the two crystals been their only source, with pure elements left over, the same cells would give 1.56 J/m², or less if those elements reacted in turn", "the calculated gap is 0.2 to 0.4 eV narrower than the measured one"]}, "run_times": ["structure search with the learned potential PET-MAD, 3 runs (217 to 221 atoms): 1,225 to 1,519 s each on 16 vCPUs (AMD EPYC).", "r²SCAN relaxation in our DFT code, 2 runs (217 to 219 atoms): 388 to 953 s each on 16 vCPUs (AMD EPYC, Intel Xeon).", "r²SCAN single point in our DFT code (217 atoms): 1,059 s on 60 vCPUs (Intel Xeon).", "r²SCAN single point in our DFT code (219 atoms): 313 s on 16 vCPUs (AMD EPYC)."]}